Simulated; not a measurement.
{"formula": "Sc6RuIn5", "space_group": "Cmmm", "property": "orbital make-up of the electronic states", "method": {"name": "r²SCAN, with Löwdin's projections of the states", "program": "our DFT code", "known_error": "In our tests on 61 crystals, our DFT code and VASP agreed within 0.05 eV on a centre and 1 point on a share nine times in ten, but another choice of orbitals often changes a share by 10 to 60% of itself, and typically moves a centre by 0.1 eV, or by 0.3 for an early metal's d and 0.7 for a metal's p."}, "notes": ["Our DFT code projects the states on free atoms' orbitals, made orthogonal by Löwdin's method, and our own script averages over energy, so counts and shares are approximate.", "A shell's centre is the mean energy of the middle 80% of its filled states, over all its element's atoms, and its marks are the means around their 10% and 90% points. Its count includes its share of the bonds, so a formally empty shell has one too.", "Energies are from the Fermi level, and states are counted down to −12 eV, or −17 for Sc 3d, In 5s and In 5p. A shell may have gaps between its marks, so its centre is a mean and needn't be a level. Weight in a distant band can pull a mark far out, and the centre too.", "Densities of states are of both spins, and are converged to about 5%, except beside narrow peaks and in dips. Those at the Fermi level are averaged over about 0.1 eV, so beside a steep edge they take in its tail.", "The rest of the states lies in shells that aren't named, such as most elements' outer s, or in no orbital, as between the atoms. Most metals' empty p shells aren't projected on, so their neighbours' counts and shares take in part of that weight.", "The d shell of Sc is wide enough to take in part of the neighbours' states, so its weight in the filled states and at the Fermi level can be too high.", "These states are calculated without spin–orbit coupling, which would split In 5p."], "structure": {"cell": {"a": 4.952, "b": 14.773, "c": 6.936}, "sites": [["Sc", "4k", 0, 0, 0.2399], ["Sc", "8n", 0, 0.3434, 0.2385], ["Ru", "2b", 0.5, 0, 0], ["In", "2c", 0.5, 0, 0.5], ["In", "4i", 0, 0.1674, 0], ["In", "4j", 0, 0.1734, 0.5]], "relaxed_in": "r²SCAN", "starting_structure": "a calculated one from the Alexandria database"}, "values": {"filled_shells": {"Sc 3d": {"electrons_per_atom": 1.9, "centre_eV": -1.9, "lower_mark_eV": -5.0, "upper_mark_eV": -0.4}, "Ru 4d": {"electrons_per_atom": 7.4, "centre_eV": -2.27, "lower_mark_eV": -3.1, "upper_mark_eV": -1.5}, "In 5s": {"electrons_per_atom": 1.2, "centre_eV": -6.27, "lower_mark_eV": -8.1, "upper_mark_eV": -3.2}, "In 5p": {"electrons_per_atom": 2.5, "centre_eV": -2.76, "lower_mark_eV": -6.1, "upper_mark_eV": -0.9}}, "states_at_the_fermi_level_per_eV_per_atom": 0.43, "mean_states_per_eV_per_atom_in_ranges_from_the_fermi_level": {"−1.5 to 0 eV": 0.47, "−0.3 to 0 eV": 0.38, "0 to 0.3 eV": 0.42, "0 to 1.5 eV": 1.26}, "shares_at_the_fermi_level_percent": {"Sc 3d": 70, "In 5p": 13, "Ru 4d": 9, "In 5s": 2, "the rest": 5}, "states_at_the_fermi_level_per_eV_per_atom_of_its_element": {"Sc 3d": 0.61, "Ru 4d": 0.49, "In 5s": 0.026, "In 5p": 0.13}}, "ground_state": {"method": "r²SCAN", "program": "our DFT code", "energy_above_hull_meV_per_atom": 50, "magnetic_order": "none"}, "notes_on_the_results": {"notes": ["Within 1.5 eV of the Fermi level the density of states, per eV and atom and averaged over about 0.1 eV, is highest (1.79) at +0.75 eV. Within 1.5 eV of the Fermi level it is lowest (0.32) at −0.30 eV."]}, "run_times": {"this_property": ["Our DFT code, r²SCAN single point with density of states (12 atoms, 320 k-points, 1,960-point k-mesh for the density of states): 52 s on 16 vCPUs (AMD EPYC)."]}}